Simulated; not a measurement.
{"formula": "Sc6TiS8", "space_group": "Fm-3m", "property": "Bader charges", "method": {"name": "r²SCAN, with Bader's analysis of the density", "program": "our DFT code", "known_error": "In our tests on over 100 crystals, our DFT code's and VASP's mean charges of an element differed by 0.01 e in the median, and by about 0.3 e at most, in perchlorates, where our DFT code's match a calculation with all the electrons."}, "notes": ["Sites are numbered by element in the order of the structure's list, and are given only where an element's atoms differ by 0.05 e or more.", "A Bader charge is not an oxidation state: in a salt it's usually smaller, and in an alloy it also counts how the atoms share the space.", "Our own script averages the atoms' charges, and gives any maximum of the density on a bond between two like atoms of a non-metal or metalloid to those atoms.", "Electrons between the atoms, as in an electride, count as an atom's unless the density has a maximum there.", "The remaining notes are on the crystal's structure and ground state.", "Without a U, r²SCAN can turn an insulating sulfide or selenide with moments into a metal, as r²SCAN did GaV₄S₈ in our tests, though most such metals had no gap in HSE06 either.", "r²SCAN can give a metal moments that are too large, or that the real one lacks, and can choose the wrong order."], "structure": {"cell": {"a": 10.346}, "sites": [["Sc", "24d", 0, 0.25, 0.25], ["Ti", "4a", 0, 0, 0], ["S", "8c", 0.25, 0.25, 0.25], ["S", "24e", 0.2478, 0, 0]], "relaxed_in": "r²SCAN", "starting_structure": "a calculated one from the Alexandria database"}, "values": {"mean_charges_e": {"Sc": 1.71, "Ti": 1.5, "S": -1.47}, "charges_of_unlike_sites_e": {"S1": -1.58, "S2": -1.43}, "mean_basin_volumes_Å3": {"Sc": 10.4, "Ti": 10.7, "S": 25.4}}, "ground_state": {"method": "r²SCAN", "program": "our DFT code", "energy_above_hull_meV_per_atom": 22, "magnetic_order": "antiferromagnetic"}, "run_times": {"this_property": ["Our DFT code, r²SCAN single point with Bader charges (30 atoms, 216 k-points, spin-polarised): 46 s on 16 vCPUs (AMD EPYC)."]}}